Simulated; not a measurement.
{"formula": "MgCdO2", "space_group": "R3m", "property": "point defect", "of": {"defect": "interstitial H"}, "method": {"name": "HSE06 supercell at one k-point, with the atoms held where r²SCAN left them after a search in PBEsol, and corrected for its size", "program": "VASP 6.6.1, with our DFT code for the band gap and the permittivities, and pydefect 0.10.1 for the correction", "known_error": "Hydrogen's levels were 0.09 eV from measured ones on average in eight semiconductors."}, "notes": ["Charges from +1 to −1 were calculated, in a supercell of 64 atoms whose images lie 9.6 Å apart. There, at one mean-value k-point, away from Γ, VASP relaxed twelve defect structures with PBEsol, and then, with r²SCAN, the best at each charge that the defect held. A relaxation stops, often at its first step in the second functional, once it is predicted to gain under 4 meV more in the first or 8 meV in the second, and that gain is counted. One that runs out of steps may have up to 50 meV left. The size correction (after Kumagai and Oba) uses a static permittivity of 7.1 to 8.0 by axis.", "Only its likeliest places were calculated, so a lower one may have been missed. Only the nearest neighbours are listed, so longer bonds may be left out.", "A shallow level's depth isn't the hybrid's own, since the model takes its mass and permittivity from the study in r²SCAN.", "The remaining notes are on the crystal's structure and ground state.", "The gap of an oxide of Zn, Cd, In or tetravalent Sn in r²SCAN is often half the real one."], "caution": "Some of these results are doubtful; see the notes after them.", "values": {"host_band_gap_eV": 2.17, "stable_charges": [1, 0], "transition_levels": [{"charges": "+1/0", "above_valence_band_eV": 2.11, "below_conduction_band_eV": 0.06, "kind": "shallow donor"}]}, "structure": {"cell": {"a": 3.37, "c": 17.02}, "sites": [["Mg", "3a", 0, 0, 0], ["Cd", "3a", 0, 0, 0.4965], ["O", "3a", 0, 0, 0.3676], ["O", "3a", 0, 0, 0.8858]], "relaxed_in": "r²SCAN", "starting_structure": "a calculated one from the Alexandria database"}, "ground_state": {"method": "r²SCAN", "program": "our DFT code", "energy_above_hull_meV_per_atom": 153, "magnetic_order": "none"}, "notes_on_the_results": {"notes": ["VASP then ran HSE06 on two of the defect's structures and on the perfect cell, with the atoms held. Those are the states that were stable in r²SCAN or might become so, and the hybrid hasn't tested any other charge. The valence-band top is the perfect cell's highest level, moved by r²SCAN's step from its k-point to the true top, and the gap of 2.2 eV is HSE06's by our DFT code.", "As the Fermi level rises through the gap, the defect's charge goes from +1 to 0. (+1/0) is shallow: no deeper state of its electron was found, and a hydrogen-like model with a calculated band mass of 0.26 free-electron masses binds it by roughly 0.059 eV. No negative state was found to be stable in the gap.", "Counting from the valence-band top, the study from r²SCAN's energies, in the same gap, has (+1/0) shallow, about 0.059 eV from the conduction-band bottom by a hydrogen-like model.", "At a charge of +1, it has 1 O at 0.99 Å.", "In HSE06 some of the charge is in a band at a charge of 0, so that state is left out.", "These further numbers aren't settled. A state at a charge of 0 isn't counted, since some of the charge is in a band. If it is counted, then by HSE06's own states, at +1 and 0, (+1/0) lies 0.29 eV inside the conduction band. The energy of so spread an electron depends on the cell. At its one k-point, the perfect crystal's lowest empty level lies 0.74 eV above the conduction-band bottom, and the electron gains up to 0.15 eV by exchange with itself.", "The remaining notes are on the crystal's structure and ground state.", "Another structure of this formula, one from OQMD in space group R-3m, lies 95 meV per atom below the crystal."]}, "run_times": {"this_property": ["Our DFT code, r²SCAN single point (4 atoms, 196 k-points): 5 s on 4 vCPUs (Intel Xeon).", "Our DFT code, HSE06 single point (4 atoms, 256 k-points): 11 s on 16 vCPUs (Intel Xeon).", "Our DFT code, r²SCAN single point with band energies (4 atoms, 432 k-points, bands at 4 k-points): 5 s on 4 vCPUs (Intel Xeon).", "Our DFT code, r²SCAN DFPT Γ-point phonons, permittivity and Born charges with their ground state (4 atoms, 500 k-points, further k-points of its own for the field's response): 18 s on 16 vCPUs (Intel Xeon).", "pydefect, finite-size charge corrections, 13 runs: 2 to 4 s each on 4 vCPUs, summing to 38 s.", "Its runs, timed or not, include those on the perfect crystal, and the semilocal search for the defect's structures."]}}